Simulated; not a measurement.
{"material": "amorphous Ge₃₉Se₅₃S₈", "nominal_atomic_percent": {"Ge": 39.0, "S": 8.0, "Se": 53.0}, "how_its_cells_were_made": "A learned potential (a NEP) cooled 6 melts of about 100 atoms (starting temperature 1200 K) at 0.7 K/ps, under 0.3 GPa, and another, PET-MAD, annealed them. VASP, in r²SCAN+rVV10 without spin, then relaxed each glass's atoms and volume at 0 K. The melts were cooled under a load, which was chosen to bring six trial glasses near their measured densities. So fast a quench leaves more disorder than a real glass has, and the composition may really crystallise or unmix.", "cell": "Number 1 of 6. One cell's values scatter about the glass's.", "atoms_in_the_cell": {"Ge": 39, "S": 8, "Se": 53}, "structure": {"method": "A learned potential's quench, last relaxed in r²SCAN+rVV10 by our DFT code.", "cubic_cell_side_angstrom": 14.081, "positions_angstrom": {"Ge": [[1.49, 4.12, 8.95], [6.05, 1.96, 12.07], [4.02, 10.07, 9.42], [9.13, 0.49, 9.94], [6.4, 11.66, 3.5], [13.09, 4.34, 11.58], [7.06, 8.31, 10.24], [0.8, 11.84, 12.3], [1.19, 8.74, 3.45], [3.15, 6.68, 1.28], [0.76, 8.95, 6.43], [8.54, 10.29, 1.14], [0.06, 11.01, 8.64], [3.58, 0.75, 9.76], [2.67, 5.09, 5.16], [12.23, 10.05, 0.05], [11.12, 12.85, 2.81], [6.38, 9.63, 7.02], [2.72, 12.55, 1.62], [2.13, 6.3, 11.79], [5.28, 2.79, 1.66], [9.95, 4.56, 4.25], [4.36, 2.51, 7.0], [13.49, 2.91, 6.04], [9.07, 12.86, 5.82], [8.52, 1.68, 2.53], [7.54, 13.49, 13.78], [10.46, 6.43, 9.75], [0.24, 12.98, 1.27], [13.3, 0.61, 4.61], [2.34, 1.97, 3.63], [4.74, 12.74, 6.53], [9.98, 7.33, 13.58], [10.85, 3.85, 0.57], [4.75, 8.44, 12.61], [11.21, 12.32, 11.08], [9.28, 7.22, 6.95], [12.02, 0.1, 8.08], [5.36, 4.64, 9.95]], "S": [[6.04, 6.83, 11.82], [3.05, 5.63, 9.76], [6.24, 3.41, 13.7], [2.65, 8.44, 11.78], [8.02, 3.67, 3.41], [2.34, 2.15, 7.99], [13.29, 10.93, 1.78], [4.22, 2.71, 10.92]], "Se": [[8.1, 8.0, 0.72], [2.94, 1.8, 1.35], [6.72, 13.53, 5.24], [12.94, 0.66, 2.17], [9.91, 0.6, 4.15], [2.53, 7.75, 5.31], [5.97, 11.57, 8.39], [5.26, 9.96, 5.03], [9.32, 5.08, 13.36], [13.45, 9.95, 12.09], [13.87, 6.56, 11.55], [13.68, 13.66, 13.15], [2.5, 10.66, 3.3], [11.47, 7.38, 7.8], [9.82, 1.71, 0.52], [5.43, 13.86, 12.48], [12.26, 12.54, 5.03], [8.8, 10.73, 3.47], [11.19, 4.22, 10.18], [0.72, 3.78, 3.93], [11.62, 4.8, 2.57], [5.6, 10.3, 11.41], [10.33, 8.22, 11.34], [0.29, 5.31, 7.47], [8.69, 12.43, 10.69], [8.73, 9.51, 7.21], [4.15, 5.63, 3.11], [10.16, 11.12, 13.65], [9.58, 0.71, 7.59], [8.9, 6.7, 4.69], [8.33, 5.89, 8.74], [13.21, 8.66, 4.72], [7.96, 2.44, 10.68], [11.9, 7.82, 0.79], [6.55, 0.52, 1.92], [2.81, 11.52, 13.44], [11.14, 3.81, 6.11], [11.44, 0.79, 10.55], [2.93, 5.04, 13.6], [5.5, 0.73, 8.1], [0.89, 7.22, 1.67], [6.59, 11.3, 0.32], [11.78, 11.62, 8.58], [4.56, 8.56, 0.87], [0.33, 8.62, 8.75], [4.48, 2.44, 4.66], [1.27, 11.28, 6.61], [13.01, 3.4, 13.74], [5.34, 4.54, 7.41], [1.61, 14.08, 4.64], [5.23, 8.0, 8.35], [0.62, 2.83, 10.73], [1.36, 12.39, 10.04]]}}, "density": {"method": "The volume that VASP's r²SCAN+rVV10 gave after the learned potential's quench.", "known_error": "It was about 4% under the measured density in 32 chalcogenide glasses and films.", "g_per_cm3": 4.33}, "thermal_conductivity": {"method": "Calculated by the harmonic theory of Allen and Feldman, in r²SCAN+rVV10 without spin, by our plane-wave PAW DFT code. That relaxed the cell's atoms again at its volume, to 0.003 eV/Å, and found its force constants by perturbation theory, at 300 eV and Γ. They were interpolated to 4×4×4 wavevectors, with the long-ranged forces of the Born charges. A mode's diffusivity sums its couplings to the others by the heat flux, and we gave that sum's delta function a Gaussian's standard deviation of 0.44 meV, which is four spacings of the lower half of the modes. The modes have Bose–Einstein statistics, and the structure is frozen at every temperature. Anharmonicity, the long free paths of sound waves, any electrons' heat and a film's interfaces are left out.", "known_error": "It usually reads low, and it failed its check on changes. For about 35 chalcogenide glasses and films at room temperature, it gave a median of about 0.75 of the measured value, and 0.6 to 1.15 for eight in ten. Most bulk selenides read about 0.7, as did Ge₂Sb₂Te₅, the best-measured film, while one laboratory's films and two Te-rich glasses mostly read high. It followed the changes among bulk Ge–Ga–Se glasses, but among like tellurides it did worse than assuming none. Other temperatures are unchecked, and many such glasses soften or crystallise below 600 K.", "at_300_k_w_per_m_k": 0.185, "along_x_y_and_z_at_300_k_w_per_m_k": [0.165, 0.165, 0.224], "by_temperature_w_per_m_k": {"100 K": 0.163, "150 K": 0.175, "200 K": 0.18, "250 K": 0.183, "300 K": 0.185, "400 K": 0.186, "500 K": 0.187, "600 K": 0.187}}, "dielectric_response": {"method": "Perturbation theory in r²SCAN+rVV10 by our DFT code, on one shifted k-point, with the ions' part from the harmonic modes at Γ. One soft mode can dominate that part in a cell.", "known_error": "These weren't checked against measurements, and defect levels in a quenched cell's gap can inflate them. In 99 chalcogenide cells the electronic constant was a median 6% above that of a method in VASP, and the static one 9%.", "electronic_dielectric_constant": 7.63, "static_dielectric_constant": 17.4, "mean_born_charges_e": {"Ge": 2.46, "S": -1.9, "Se": -1.53}}, "run_times": ["r²SCAN+rVV10 relaxation, perturbation theory with a field and Allen–Feldman sums in our DFT code (100 atoms): 813 s on 16 vCPUs (AMD EPYC)."]}